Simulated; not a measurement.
{"material": "amorphous CaHfO₃ on 4H-SiC", "family": "amorphous insulators on GaN and silicon carbide", "design": {"channel": "4H-SiC", "host": "Ca", "guest": "Hf", "share": 0.5, "nitrogen": 0}, "what": "one periodic stack of amorphous CaHfO₃ and 4H-SiC(0001), with two interfaces", "formula": "Ca19Hf19C120H24O69Si120", "method": "Quenched from the melt with the learned potential PET-MAD, and partly relaxed in r²SCAN with the channel's inner planes held. The barriers use this stack's line-up, HSE06 edges for the channel, and dielectric-dependent PBE0 edges for the vibrating glass. The channel is two mirrored halves, whose backs are capped with hydrogen and face each other across a gap.", "check_against_measurements": {"summary": "Barriers for holes were compared with 18 photoemission values from three groups, mostly of simple oxides on GaN. A change of insulator within one group's values was 0.63 eV off, against 1.03 eV for predicting no change, but among the metal oxides alone it was hardly better than predicting no change. Barriers for electrons failed the same check (1.6 eV off, no better than no change), and oxynitrides, the interface's own dipole and the other properties are unchecked.", "properties": {"barrier for holes": {"bar": "missed, with an error in a change of 0.63 eV, where 0.5 was allowed and predicting no change gives 1.03", "least_change_taken_as_resolved": "0.65 eV"}}, "failed": {"barrier for electrons": "an error in a change of 1.63 eV, against a bar of 0.50 and 1.60 for predicting no change"}}, "known_limit": "Against 12 measured cases on GaN and SiC, ten of this method's conduction edges were within about 0.8 eV, as often high as low. MgO's was about 3 eV too low, and that of an oxide of Al and Ti 1.5 eV too high. So a change in the barrier for electrons between insulators was no better than predicting none.", "caveats": ["By our own rule, a cell is partly crystallised if its cations' strongest Bragg peak is over half a perfect crystal's. Glassy ones have 0.15 to 0.4 of it, and some lie between.", "The hybrid's gaps of these glasses can miss those of real films by about 2 eV either way. Silica's is 9.9 eV against a measured 8.9 (Afanas'ev and Stesmans, 2000), and MgO's barriers on GaN are 2.3 eV for holes and 0.1 for electrons, against a measured 1.2 and 2.8 (Supardan and colleagues, 2019)."], "against_photoemission": "This very pair wasn't compared. In the check's Al₂Hf₂O₇ on 4H-SiC, the insulator's conduction edge over the channel's valence edge is 0.24 eV below one group's measured value, and the barrier for holes is 1.01 eV above one group's measured value. In the check's HfO₂ on 4H-SiC, the insulator's conduction edge over the channel's valence edge is 0.23 eV above one group's measured value, and the barrier for holes is 0.57 eV above one group's measured value. This design may miss by another amount.", "quench_ps": 13.8, "partly_crystallised": false, "strongest_bragg_peak_of_the_cations": 0.204, "barriers_ev": {"electrons": 0.148, "holes": 2.659}, "r2scan_gap_at_one_k_point_ev": 2.116, "largest_force_left_ev_angstrom": 0.099, "structure_from_learned_potential": {"lattice_angstrom": [[9.228, 5.328, 0.0], [-9.228, 5.328, 0.0], [0.0, 0.0, 44.789]], "sites_fractional": [["Si", 0.0039, 0.5014, 0.6127], ["Si", 0.1599, 0.8292, 0.612], ["Si", 0.0029, 0.0054, 0.6108], ["Si", 0.1686, 0.3373, 0.6131], ["Si", 0.3344, 0.6677, 0.6121], ["Si", 0.3321, 0.1635, 0.6121], ["Si", 0.5037, 0.5008, 0.6129], ["Si", 0.6721, 0.8384, 0.6122], ["Si", 0.4928, 0.9989, 0.6126], ["Si", 0.6701, 0.3361, 0.6128], ["Si", 0.8363, 0.6726, 0.6125], ["Si", 0.8321, 0.1695, 0.6122], ["C", 0.1677, 0.6656, 0.5979], ["C", 0.3287, 0.9972, 0.5973], ["C", 0.1692, 0.1716, 0.5981], ["C", 0.3369, 0.5016, 0.5986], ["C", 0.5021, 0.835, 0.5989], ["C", 0.5021, 0.3339, 0.5989], ["C", 0.6677, 0.6687, 0.5985], ["C", 0.8345, 0.0044, 0.5978], ["C", 0.6643, 0.1674, 0.5986], ["C", 0.8369, 0.5041, 0.5991], ["C", 0.9979, 0.8359, 0.5972], ["C", 0.0006, 0.3343, 0.5983], ["Si", 0.1668, 0.6662, 0.5558], ["Si", 0.3323, 0.9994, 0.5558], ["Si", 0.1672, 0.1677, 0.5559], ["Si", 0.334, 0.5001, 0.5561], ["Si", 0.5002, 0.8335, 0.5562], ["Si", 0.5004, 0.3333, 0.5562], ["Si", 0.6667, 0.667, 0.556], ["Si", 0.8333, 0.0008, 0.5557], ["Si", 0.6659, 0.1668, 0.5561], ["Si", 0.8342, 0.5009, 0.5562], ["Si", 0.9995, 0.8336, 0.5555], ["Si", 0.0002, 0.3335, 0.556], ["C", 0.1667, 0.5, 0.5417], ["C", 0.3333, 0.8333, 0.5417], ["C", 0.1667, 1.0, 0.5417], ["C", 0.3333, 0.3333, 0.5417], ["C", 0.5, 0.6667, 0.5417], ["C", 0.5, 0.1667, 0.5417], ["C", 0.6667, 0.5, 0.5417], ["C", 0.8333, 0.8333, 0.5417], ["C", 0.6667, 1.0, 0.5417], ["C", 0.8333, 0.3333, 0.5417], ["C", 0.0, 0.6667, 0.5417], ["C", 0.0, 0.1667, 0.5417], ["Si", 0.1667, 0.5, 0.4994], ["Si", 0.3333, 0.8333, 0.4994], ["Si", 0.1667, 1.0, 0.4994], ["Si", 0.3333, 0.3333, 0.4994], ["Si", 0.5, 0.6667, 0.4994], ["Si", 0.5, 0.1667, 0.4994], ["Si", 0.6667, 0.5, 0.4994], ["Si", 0.8333, 0.8333, 0.4994], ["Si", 0.6667, 1.0, 0.4994], ["Si", 0.8333, 0.3333, 0.4994], ["Si", 0.0, 0.6667, 0.4994], ["Si", 0.0, 0.1667, 0.4994], ["C", 0.1667, 0.6667, 0.4853], ["C", 0.3333, 0.0, 0.4853], ["C", 0.1667, 0.1667, 0.4853], ["C", 0.3333, 0.5, 0.4853], ["C", 0.5, 0.8333, 0.4853], ["C", 0.5, 0.3333, 0.4853], ["C", 0.6667, 0.6667, 0.4853], ["C", 0.8333, 0.0, 0.4853], ["C", 0.6667, 0.1667, 0.4853], ["C", 0.8333, 0.5, 0.4853], ["C", 0.0, 0.8333, 0.4853], ["C", 0.0, 0.3333, 0.4853], ["Si", 0.1667, 0.6667, 0.4432], ["Si", 0.3333, 0.0, 0.4432], ["Si", 0.1667, 0.1667, 0.4432], ["Si", 0.3333, 0.5, 0.4432], ["Si", 0.5, 0.8333, 0.4432], ["Si", 0.5, 0.3333, 0.4432], ["Si", 0.6667, 0.6667, 0.4432], ["Si", 0.8333, 0.0, 0.4432], ["Si", 0.6667, 0.1667, 0.4432], ["Si", 0.8333, 0.5, 0.4432], ["Si", 0.0, 0.8333, 0.4432], ["Si", 0.0, 0.3333, 0.4432], ["C", 1.0, 0.5, 0.4293], ["C", 0.1667, 0.8333, 0.4293], ["C", 0.0, 0.0, 0.4293], ["C", 0.1667, 0.3333, 0.4293], ["C", 0.3333, 0.6667, 0.4293], ["C", 0.3333, 0.1667, 0.4293], ["C", 0.5, 0.5, 0.4293], ["C", 0.6667, 0.8333, 0.4293], ["C", 0.5, 1.0, 0.4293], ["C", 0.6667, 0.3333, 0.4293], ["C", 0.8333, 0.6667, 0.4293], ["C", 0.8333, 0.1667, 0.4293], ["Si", 1.0, 0.5, 0.387], ["Si", 0.1667, 0.8333, 0.387], ["Si", 0.0, 0.0, 0.387], ["Si", 0.1667, 0.3333, 0.387], ["Si", 0.3333, 0.6667, 0.387], ["Si", 0.3333, 0.1667, 0.387], ["Si", 0.5, 0.5, 0.387], ["Si", 0.6667, 0.8333, 0.387], ["Si", 0.5, 1.0, 0.387], ["Si", 0.6667, 0.3333, 0.387], ["Si", 0.8333, 0.6667, 0.387], ["Si", 0.8333, 0.1667, 0.387], ["C", 0.1667, 0.6667, 0.3729], ["C", 0.3333, 0.0, 0.3729], ["C", 0.1667, 0.1667, 0.3729], ["C", 0.3333, 0.5, 0.3729], ["C", 0.5, 0.8333, 0.3729], ["C", 0.5, 0.3333, 0.3729], ["C", 0.6667, 0.6667, 0.3729], ["C", 0.8333, 0.0, 0.3729], ["C", 0.6667, 0.1667, 0.3729], ["C", 0.8333, 0.5, 0.3729], ["C", 0.0, 0.8333, 0.3729], ["C", 0.0, 0.3333, 0.3729], ["H", 0.1667, 0.6667, 0.349], ["H", 0.3333, 0.0, 0.349], ["H", 0.1667, 0.1667, 0.349], ["H", 0.3333, 0.5, 0.349], ["H", 0.5, 0.8333, 0.349], ["H", 0.5, 0.3333, 0.349], ["H", 0.6667, 0.6667, 0.349], ["H", 0.8333, 0.0, 0.349], ["H", 0.6667, 0.1667, 0.349], ["H", 0.8333, 0.5, 0.349], ["H", 0.0, 0.8333, 0.349], ["H", 0.0, 0.3333, 0.349], ["Si", 0.0009, 0.504, 0.0013], ["Si", 0.1671, 0.8314, 0.9998], ["Si", 0.0005, 0.0043, 0.9992], ["Si", 0.1654, 0.3392, 0.9986], ["Si", 0.3407, 0.674, 0.0032], ["Si", 0.3333, 0.1758, 0.9966], ["Si", 0.5033, 0.5056, 0.0014], ["Si", 0.667, 0.8385, 0.0012], ["Si", 0.4998, 0.0011, 0.999], ["Si", 0.6661, 0.3354, 0.9992], ["Si", 0.831, 0.667, 0.0019], ["Si", 0.8303, 0.1725, 0.9979], ["C", 0.1691, 0.6688, 0.0153], ["C", 0.3328, 0.0048, 0.0117], ["C", 0.1666, 0.1716, 0.0124], ["C", 0.3334, 0.5018, 0.0144], ["C", 0.504, 0.8405, 0.0155], ["C", 0.5001, 0.3359, 0.0134], ["C", 0.6675, 0.672, 0.0152], ["C", 0.8347, 0.0059, 0.0131], ["C", 0.6644, 0.1685, 0.0136], ["C", 0.8323, 0.501, 0.0143], ["C", 0.0009, 0.836, 0.0135], ["C", 0.9991, 0.3355, 0.0134], ["Si", 0.1669, 0.6671, 0.0568], ["Si", 0.3335, 0.0016, 0.0552], ["Si", 0.1668, 0.1676, 0.0554], ["Si", 0.3327, 0.4995, 0.0565], ["Si", 0.5011, 0.8352, 0.057], ["Si", 0.4997, 0.3329, 0.0558], ["Si", 0.6667, 0.6676, 0.0569], ["Si", 0.8338, 0.0016, 0.0558], ["Si", 0.6662, 0.1668, 0.0558], ["Si", 0.8327, 0.4996, 0.0564], ["Si", 0.0005, 0.8342, 0.056], ["Si", 0.9998, 0.3331, 0.0558], ["C", 0.1667, 0.5, 0.0701], ["C", 0.3333, 0.8333, 0.0701], ["C", 0.1667, 1.0, 0.0701], ["C", 0.3333, 0.3333, 0.0701], ["C", 0.5, 0.6667, 0.0701], ["C", 0.5, 0.1667, 0.0701], ["C", 0.6667, 0.5, 0.0701], ["C", 0.8333, 0.8333, 0.0701], ["C", 0.6667, 1.0, 0.0701], ["C", 0.8333, 0.3333, 0.0701], ["C", 0.0, 0.6667, 0.0701], ["C", 0.0, 0.1667, 0.0701], ["Si", 0.1667, 0.5, 0.1124], ["Si", 0.3333, 0.8333, 0.1124], ["Si", 0.1667, 1.0, 0.1124], ["Si", 0.3333, 0.3333, 0.1124], ["Si", 0.5, 0.6667, 0.1124], ["Si", 0.5, 0.1667, 0.1124], ["Si", 0.6667, 0.5, 0.1124], ["Si", 0.8333, 0.8333, 0.1124], ["Si", 0.6667, 1.0, 0.1124], ["Si", 0.8333, 0.3333, 0.1124], ["Si", 0.0, 0.6667, 0.1124], ["Si", 0.0, 0.1667, 0.1124], ["C", 0.1667, 0.6667, 0.1265], ["C", 0.3333, 0.0, 0.1265], ["C", 0.1667, 0.1667, 0.1265], ["C", 0.3333, 0.5, 0.1265], ["C", 0.5, 0.8333, 0.1265], ["C", 0.5, 0.3333, 0.1265], ["C", 0.6667, 0.6667, 0.1265], ["C", 0.8333, 0.0, 0.1265], ["C", 0.6667, 0.1667, 0.1265], ["C", 0.8333, 0.5, 0.1265], ["C", 0.0, 0.8333, 0.1265], ["C", 0.0, 0.3333, 0.1265], ["Si", 0.1667, 0.6667, 0.1687], ["Si", 0.3333, 0.0, 0.1687], ["Si", 0.1667, 0.1667, 0.1687], ["Si", 0.3333, 0.5, 0.1687], ["Si", 0.5, 0.8333, 0.1687], ["Si", 0.5, 0.3333, 0.1687], ["Si", 0.6667, 0.6667, 0.1687], ["Si", 0.8333, 0.0, 0.1687], ["Si", 0.6667, 0.1667, 0.1687], ["Si", 0.8333, 0.5, 0.1687], ["Si", 0.0, 0.8333, 0.1687], ["Si", 0.0, 0.3333, 0.1687], ["C", 1.0, 0.5, 0.1826], ["C", 0.1667, 0.8333, 0.1826], ["C", 0.0, 0.0, 0.1826], ["C", 0.1667, 0.3333, 0.1826], ["C", 0.3333, 0.6667, 0.1826], ["C", 0.3333, 0.1667, 0.1826], ["C", 0.5, 0.5, 0.1826], ["C", 0.6667, 0.8333, 0.1826], ["C", 0.5, 1.0, 0.1826], ["C", 0.6667, 0.3333, 0.1826], ["C", 0.8333, 0.6667, 0.1826], ["C", 0.8333, 0.1667, 0.1826], ["Si", 1.0, 0.5, 0.2249], ["Si", 0.1667, 0.8333, 0.2249], ["Si", 0.0, 0.0, 0.2249], ["Si", 0.1667, 0.3333, 0.2249], ["Si", 0.3333, 0.6667, 0.2249], ["Si", 0.3333, 0.1667, 0.2249], ["Si", 0.5, 0.5, 0.2249], ["Si", 0.6667, 0.8333, 0.2249], ["Si", 0.5, 1.0, 0.2249], ["Si", 0.6667, 0.3333, 0.2249], ["Si", 0.8333, 0.6667, 0.2249], ["Si", 0.8333, 0.1667, 0.2249], ["C", 0.1667, 0.6667, 0.2389], ["C", 0.3333, 0.0, 0.2389], ["C", 0.1667, 0.1667, 0.2389], ["C", 0.3333, 0.5, 0.2389], ["C", 0.5, 0.8333, 0.2389], ["C", 0.5, 0.3333, 0.2389], ["C", 0.6667, 0.6667, 0.2389], ["C", 0.8333, 0.0, 0.2389], ["C", 0.6667, 0.1667, 0.2389], ["C", 0.8333, 0.5, 0.2389], ["C", 0.0, 0.8333, 0.2389], ["C", 0.0, 0.3333, 0.2389], ["H", 0.1667, 0.6667, 0.2628], ["H", 0.3333, 0.0, 0.2628], ["H", 0.1667, 0.1667, 0.2628], ["H", 0.3333, 0.5, 0.2628], ["H", 0.5, 0.8333, 0.2628], ["H", 0.5, 0.3333, 0.2628], ["H", 0.6667, 0.6667, 0.2628], ["H", 0.8333, 0.0, 0.2628], ["H", 0.6667, 0.1667, 0.2628], ["H", 0.8333, 0.5, 0.2628], ["H", 0.0, 0.8333, 0.2628], ["H", 0.0, 0.3333, 0.2628], ["Ca", 0.9493, 0.7952, 0.8659], ["Hf", 0.018, 0.1478, 0.7207], ["O", 0.2159, 0.9461, 0.8644], ["O", 0.1331, 0.8073, 0.647], ["O", 0.4468, 0.7854, 0.7739], ["Ca", 0.9915, 0.797, 0.7468], ["O", 0.2933, 0.8106, 0.9103], ["O", 0.8165, 0.6605, 0.9652], ["O", 0.9036, 0.5615, 0.8621], ["Ca", 0.3279, 0.3126, 0.6772], ["O", 0.0626, 0.509, 0.9101], ["O", 0.015, 0.102, 0.8261], ["O", 0.9324, 0.1141, 0.7601], ["Hf", 0.6219, 0.167, 0.9326], ["Hf", 0.1833, 0.5242, 0.6799], ["O", 0.8278, 0.6802, 0.6499], ["O", 0.6369, 0.107, 0.7653], ["O", 0.4057, 0.0592, 0.7903], ["O", 0.3423, 0.8235, 0.8298], ["O", 0.5825, 0.3845, 0.8462], ["O", 0.6663, 0.837, 0.9642], ["O", 0.5168, 0.499, 0.6504], ["O", 0.6926, 0.3549, 0.6501], ["Ca", 0.6385, 0.0034, 0.6783], ["O", 0.142, 0.2457, 0.8876], ["O", 0.1696, 0.3525, 0.9613], ["O", 0.0089, 0.5166, 0.965], ["O", 0.0086, 0.4884, 0.6501], ["Hf", 0.095, 0.3007, 0.8482], ["Ca", 0.7332, 0.988, 0.8634], ["Hf", 0.8675, 0.9008, 0.8059], ["Hf", 0.3614, 0.4143, 0.9354], ["O", 0.5038, 0.9929, 0.9619], ["Ca", 0.2145, 0.979, 0.9293], ["O", 0.8233, 0.9992, 0.7029], ["Hf", 0.5504, 0.1954, 0.7367], ["O", 0.0708, 0.9847, 0.7792], ["O", 0.6906, 0.8489, 0.6495], ["Ca", 0.7554, 0.5758, 0.8082], ["O", 0.3293, 0.1937, 0.96], ["Ca", 0.1884, 0.9012, 0.8089], ["O", 0.1104, 0.3551, 0.7992], ["Ca", 0.6885, 0.9066, 0.7471], ["O", 0.711, 0.6858, 0.7022], ["O", 0.7515, 0.3559, 0.8106], ["Ca", 0.5028, 0.6128, 0.8723], ["O", 0.177, 0.3543, 0.6497], ["Ca", 0.9835, 0.2766, 0.9242], ["O", 0.7647, 0.759, 0.7727], ["Ca", 0.2819, 0.9635, 0.6757], ["Hf", 0.7623, 0.3583, 0.858], ["O", 0.8457, 0.4991, 0.7005], ["O", 0.0155, 0.3273, 0.7019], ["O", 0.2005, 0.6889, 0.7052], ["O", 0.9549, 0.7721, 0.8165], ["Ca", 0.3525, 0.2267, 0.871], ["Hf", 0.5174, 0.9565, 0.8019], ["Hf", 0.196, 0.6481, 0.9398], ["Hf", 0.5314, 0.8217, 0.9268], ["O", 0.4754, 0.9906, 0.6485], ["O", 0.6851, 0.1984, 0.7063], ["Ca", 0.8553, 0.5249, 0.9292], ["Hf", 0.5182, 0.2554, 0.8083], ["O", 0.6684, 0.3338, 0.9624], ["O", 0.3279, 0.1554, 0.6482], ["O", 0.8227, 0.1776, 0.6489], ["O", 0.8978, 0.2682, 0.8544], ["O", 0.992, 0.9947, 0.962], ["O", 0.6771, 0.0317, 0.9129], ["Hf", 0.8355, 0.8207, 0.94], ["O", 0.5093, 0.8353, 0.7145], ["O", 0.5095, 0.5134, 0.9651], ["O", 0.558, 0.3534, 0.7687], ["O", 0.6805, 0.774, 0.9093], ["O", 0.753, 0.7957, 0.8438], ["O", 0.4485, 0.1087, 0.9041], ["Hf", 0.4049, 0.9514, 0.8719], ["O", 0.4609, 0.4115, 0.9003], ["Hf", 0.6889, 0.5086, 0.6802], ["O", 0.8206, 0.1835, 0.9618], ["Ca", 0.2456, 0.6105, 0.8002], ["O", 0.558, 0.1061, 0.8424], ["O", 0.3673, 0.5976, 0.9185], ["Hf", 0.1547, 0.1961, 0.7859], ["O", 0.3301, 0.6591, 0.6491], ["O", 0.2453, 0.5124, 0.8482], ["O", 0.3319, 0.5026, 0.7031], ["O", 0.17, 0.7454, 0.7682], ["Ca", 0.15, 0.6338, 0.8696], ["Ca", 0.4574, 0.4644, 0.7403], ["O", 0.3727, 0.0126, 0.7254], ["Hf", 0.3324, 0.812, 0.7367], ["O", 0.3635, 0.6952, 0.9671], ["Ca", 0.8539, 0.2298, 0.7919], ["O", 0.2211, 0.2573, 0.743], ["O", 0.75, 0.3197, 0.9029], ["O", 0.3205, 0.2487, 0.8154], ["O", 0.9994, 0.0064, 0.6472], ["O", 0.5006, 0.828, 0.8784], ["O", 0.9698, 0.7935, 0.9147], ["Ca", 0.514, 0.6856, 0.6792], ["O", 0.5265, 0.3524, 0.7078], ["Hf", 0.8476, 0.3345, 0.6792], ["Hf", 0.8728, 0.8681, 0.6772], ["O", 0.7171, 0.9861, 0.8095], ["O", 0.0418, 0.9651, 0.7081], ["O", 0.1673, 0.8097, 0.9635]]}, "structure_after_r2scan": {"lattice_angstrom": [[9.228, 5.328, 0.0], [-9.228, 5.328, 0.0], [0.0, 0.0, 44.789]], "sites_fractional": [["Si", 0.0038, 0.4987, 0.6124], ["Si", 0.1596, 0.827, 0.6118], ["Si", 0.0024, 0.0024, 0.6106], ["Si", 0.1685, 0.3342, 0.6126], ["Si", 0.3342, 0.665, 0.6119], ["Si", 0.332, 0.1605, 0.6117], ["Si", 0.503, 0.4975, 0.6126], ["Si", 0.6717, 0.8354, 0.6118], ["Si", 0.4933, 0.9965, 0.6122], ["Si", 0.6698, 0.3332, 0.6124], ["Si", 0.8356, 0.6691, 0.612], ["Si", 0.8317, 0.1665, 0.6118], ["C", 0.1676, 0.6637, 0.5979], ["C", 0.3289, 0.9948, 0.5972], ["C", 0.1689, 0.1687, 0.5979], ["C", 0.3367, 0.4994, 0.5984], ["C", 0.5019, 0.8324, 0.5988], ["C", 0.5018, 0.3312, 0.5987], ["C", 0.6672, 0.6659, 0.5984], ["C", 0.8344, 0.002, 0.5977], ["C", 0.6643, 0.1651, 0.5984], ["C", 0.8368, 0.5015, 0.599], ["C", 0.9977, 0.8334, 0.597], ["C", 0.0004, 0.3318, 0.5982], ["Si", 0.1668, 0.6659, 0.5558], ["Si", 0.3322, 0.9988, 0.5557], ["Si", 0.1671, 0.1672, 0.5558], ["Si", 0.3341, 0.4997, 0.556], ["Si", 0.5002, 0.8329, 0.5561], ["Si", 0.5003, 0.3327, 0.5561], ["Si", 0.6665, 0.6665, 0.5559], ["Si", 0.8333, 0.0004, 0.5556], ["Si", 0.6658, 0.1664, 0.556], ["Si", 0.8343, 0.5005, 0.5561], ["Si", 0.9994, 0.8332, 0.5554], ["Si", 0.0002, 0.333, 0.5559], ["C", 0.1667, 0.5, 0.5417], ["C", 0.3333, 0.8333, 0.5417], ["C", 0.1667, 1.0, 0.5417], ["C", 0.3333, 0.3333, 0.5417], ["C", 0.5, 0.6667, 0.5417], ["C", 0.5, 0.1667, 0.5417], ["C", 0.6667, 0.5, 0.5417], ["C", 0.8333, 0.8333, 0.5417], ["C", 0.6667, 1.0, 0.5417], ["C", 0.8333, 0.3333, 0.5417], ["C", 0.0, 0.6667, 0.5417], ["C", 0.0, 0.1667, 0.5417], ["Si", 0.1667, 0.5, 0.4994], ["Si", 0.3333, 0.8333, 0.4994], ["Si", 0.1667, 1.0, 0.4994], ["Si", 0.3333, 0.3333, 0.4994], ["Si", 0.5, 0.6667, 0.4994], ["Si", 0.5, 0.1667, 0.4994], ["Si", 0.6667, 0.5, 0.4994], ["Si", 0.8333, 0.8333, 0.4994], ["Si", 0.6667, 1.0, 0.4994], ["Si", 0.8333, 0.3333, 0.4994], ["Si", 0.0, 0.6667, 0.4994], ["Si", 0.0, 0.1667, 0.4994], ["C", 0.1667, 0.6667, 0.4853], ["C", 0.3333, 0.0, 0.4853], ["C", 0.1667, 0.1667, 0.4853], ["C", 0.3333, 0.5, 0.4853], ["C", 0.5, 0.8333, 0.4853], ["C", 0.5, 0.3333, 0.4853], ["C", 0.6667, 0.6667, 0.4853], ["C", 0.8333, 0.0, 0.4853], ["C", 0.6667, 0.1667, 0.4853], ["C", 0.8333, 0.5, 0.4853], ["C", 0.0, 0.8333, 0.4853], ["C", 0.0, 0.3333, 0.4853], ["Si", 0.1667, 0.6667, 0.4432], ["Si", 0.3333, 0.0, 0.4432], ["Si", 0.1667, 0.1667, 0.4432], ["Si", 0.3333, 0.5, 0.4432], ["Si", 0.5, 0.8333, 0.4432], ["Si", 0.5, 0.3333, 0.4432], ["Si", 0.6667, 0.6667, 0.4432], ["Si", 0.8333, 0.0, 0.4432], ["Si", 0.6667, 0.1667, 0.4432], ["Si", 0.8333, 0.5, 0.4432], ["Si", 0.0, 0.8333, 0.4432], ["Si", 0.0, 0.3333, 0.4432], ["C", 1.0, 0.5, 0.4293], ["C", 0.1667, 0.8333, 0.4293], ["C", 0.0, 0.0, 0.4293], ["C", 0.1667, 0.3333, 0.4293], ["C", 0.3333, 0.6667, 0.4293], ["C", 0.3333, 0.1667, 0.4293], ["C", 0.5, 0.5, 0.4293], ["C", 0.6667, 0.8333, 0.4293], ["C", 0.5, 1.0, 0.4293], ["C", 0.6667, 0.3333, 0.4293], ["C", 0.8333, 0.6667, 0.4293], ["C", 0.8333, 0.1667, 0.4293], ["Si", 1.0, 0.5, 0.387], ["Si", 0.1667, 0.8333, 0.387], ["Si", 0.0, 0.0, 0.387], ["Si", 0.1667, 0.3333, 0.387], ["Si", 0.3333, 0.6667, 0.387], ["Si", 0.3333, 0.1667, 0.387], ["Si", 0.5, 0.5, 0.387], ["Si", 0.6667, 0.8333, 0.387], ["Si", 0.5, 1.0, 0.387], ["Si", 0.6667, 0.3333, 0.387], ["Si", 0.8333, 0.6667, 0.387], ["Si", 0.8333, 0.1667, 0.387], ["C", 0.1667, 0.6667, 0.3729], ["C", 0.3333, 0.0, 0.3729], ["C", 0.1667, 0.1667, 0.3729], ["C", 0.3333, 0.5, 0.3729], ["C", 0.5, 0.8333, 0.3729], ["C", 0.5, 0.3333, 0.3729], ["C", 0.6667, 0.6667, 0.3729], ["C", 0.8333, 0.0, 0.3729], ["C", 0.6667, 0.1667, 0.3729], ["C", 0.8333, 0.5, 0.3729], ["C", 0.0, 0.8333, 0.3729], ["C", 0.0, 0.3333, 0.3729], ["H", 0.1667, 0.6667, 0.349], ["H", 0.3333, 0.0, 0.349], ["H", 0.1667, 0.1667, 0.349], ["H", 0.3333, 0.5, 0.349], ["H", 0.5, 0.8333, 0.349], ["H", 0.5, 0.3333, 0.349], ["H", 0.6667, 0.6667, 0.349], ["H", 0.8333, 0.0, 0.349], ["H", 0.6667, 0.1667, 0.349], ["H", 0.8333, 0.5, 0.349], ["H", 0.0, 0.8333, 0.349], ["H", 0.0, 0.3333, 0.349], ["Si", 0.9994, 0.5007, 0.0012], ["Si", 0.1656, 0.8276, 0.9995], ["Si", 0.999, 0.0014, 0.999], ["Si", 0.1635, 0.336, 0.9988], ["Si", 0.3403, 0.6717, 0.0028], ["Si", 0.3316, 0.1727, 0.9969], ["Si", 0.5023, 0.503, 0.0012], ["Si", 0.6661, 0.8357, 0.0011], ["Si", 0.4978, 0.9985, 0.9994], ["Si", 0.6646, 0.3322, 0.9989], ["Si", 0.8301, 0.6643, 0.0017], ["Si", 0.8282, 0.1686, 0.9978], ["C", 0.1685, 0.6659, 0.015], ["C", 0.3307, 0.0019, 0.0117], ["C", 0.1651, 0.1688, 0.0125], ["C", 0.3327, 0.4998, 0.0141], ["C", 0.503, 0.8379, 0.0154], ["C", 0.4993, 0.3337, 0.0133], ["C", 0.6666, 0.6694, 0.015], ["C", 0.8337, 0.0034, 0.013], ["C", 0.6633, 0.1661, 0.0135], ["C", 0.8312, 0.4986, 0.0141], ["C", 1.0, 0.8334, 0.0132], ["C", 0.9972, 0.3324, 0.0133], ["Si", 0.1669, 0.6664, 0.0567], ["Si", 0.3329, 0.0009, 0.0552], ["Si", 0.1664, 0.167, 0.0554], ["Si", 0.3326, 0.4992, 0.0563], ["Si", 0.501, 0.8347, 0.0569], ["Si", 0.4996, 0.3325, 0.0557], ["Si", 0.6665, 0.6671, 0.0567], ["Si", 0.8336, 0.0011, 0.0557], ["Si", 0.666, 0.1664, 0.0557], ["Si", 0.8325, 0.4991, 0.0563], ["Si", 0.0003, 0.8336, 0.0559], ["Si", 0.9993, 0.3325, 0.0558], ["C", 0.1667, 0.5, 0.0701], ["C", 0.3333, 0.8333, 0.0701], ["C", 0.1667, 1.0, 0.0701], ["C", 0.3333, 0.3333, 0.0701], ["C", 0.5, 0.6667, 0.0701], ["C", 0.5, 0.1667, 0.0701], ["C", 0.6667, 0.5, 0.0701], ["C", 0.8333, 0.8333, 0.0701], ["C", 0.6667, 1.0, 0.0701], ["C", 0.8333, 0.3333, 0.0701], ["C", 0.0, 0.6667, 0.0701], ["C", 0.0, 0.1667, 0.0701], ["Si", 0.1667, 0.5, 0.1124], ["Si", 0.3333, 0.8333, 0.1124], ["Si", 0.1667, 1.0, 0.1124], ["Si", 0.3333, 0.3333, 0.1124], ["Si", 0.5, 0.6667, 0.1124], ["Si", 0.5, 0.1667, 0.1124], ["Si", 0.6667, 0.5, 0.1124], ["Si", 0.8333, 0.8333, 0.1124], ["Si", 0.6667, 1.0, 0.1124], ["Si", 0.8333, 0.3333, 0.1124], ["Si", 0.0, 0.6667, 0.1124], ["Si", 0.0, 0.1667, 0.1124], ["C", 0.1667, 0.6667, 0.1265], ["C", 0.3333, 0.0, 0.1265], ["C", 0.1667, 0.1667, 0.1265], ["C", 0.3333, 0.5, 0.1265], ["C", 0.5, 0.8333, 0.1265], ["C", 0.5, 0.3333, 0.1265], ["C", 0.6667, 0.6667, 0.1265], ["C", 0.8333, 0.0, 0.1265], ["C", 0.6667, 0.1667, 0.1265], ["C", 0.8333, 0.5, 0.1265], ["C", 0.0, 0.8333, 0.1265], ["C", 0.0, 0.3333, 0.1265], ["Si", 0.1667, 0.6667, 0.1687], ["Si", 0.3333, 0.0, 0.1687], ["Si", 0.1667, 0.1667, 0.1687], ["Si", 0.3333, 0.5, 0.1687], ["Si", 0.5, 0.8333, 0.1687], ["Si", 0.5, 0.3333, 0.1687], ["Si", 0.6667, 0.6667, 0.1687], ["Si", 0.8333, 0.0, 0.1687], ["Si", 0.6667, 0.1667, 0.1687], ["Si", 0.8333, 0.5, 0.1687], ["Si", 0.0, 0.8333, 0.1687], ["Si", 0.0, 0.3333, 0.1687], ["C", 1.0, 0.5, 0.1826], ["C", 0.1667, 0.8333, 0.1826], ["C", 0.0, 0.0, 0.1826], ["C", 0.1667, 0.3333, 0.1826], ["C", 0.3333, 0.6667, 0.1826], ["C", 0.3333, 0.1667, 0.1826], ["C", 0.5, 0.5, 0.1826], ["C", 0.6667, 0.8333, 0.1826], ["C", 0.5, 1.0, 0.1826], ["C", 0.6667, 0.3333, 0.1826], ["C", 0.8333, 0.6667, 0.1826], ["C", 0.8333, 0.1667, 0.1826], ["Si", 1.0, 0.5, 0.2249], ["Si", 0.1667, 0.8333, 0.2249], ["Si", 0.0, 0.0, 0.2249], ["Si", 0.1667, 0.3333, 0.2249], ["Si", 0.3333, 0.6667, 0.2249], ["Si", 0.3333, 0.1667, 0.2249], ["Si", 0.5, 0.5, 0.2249], ["Si", 0.6667, 0.8333, 0.2249], ["Si", 0.5, 1.0, 0.2249], ["Si", 0.6667, 0.3333, 0.2249], ["Si", 0.8333, 0.6667, 0.2249], ["Si", 0.8333, 0.1667, 0.2249], ["C", 0.1667, 0.6667, 0.2389], ["C", 0.3333, 0.0, 0.2389], ["C", 0.1667, 0.1667, 0.2389], ["C", 0.3333, 0.5, 0.2389], ["C", 0.5, 0.8333, 0.2389], ["C", 0.5, 0.3333, 0.2389], ["C", 0.6667, 0.6667, 0.2389], ["C", 0.8333, 0.0, 0.2389], ["C", 0.6667, 0.1667, 0.2389], ["C", 0.8333, 0.5, 0.2389], ["C", 0.0, 0.8333, 0.2389], ["C", 0.0, 0.3333, 0.2389], ["H", 0.1667, 0.6667, 0.2628], ["H", 0.3333, 0.0, 0.2628], ["H", 0.1667, 0.1667, 0.2628], ["H", 0.3333, 0.5, 0.2628], ["H", 0.5, 0.8333, 0.2628], ["H", 0.5, 0.3333, 0.2628], ["H", 0.6667, 0.6667, 0.2628], ["H", 0.8333, 0.0, 0.2628], ["H", 0.6667, 0.1667, 0.2628], ["H", 0.8333, 0.5, 0.2628], ["H", 0.0, 0.8333, 0.2628], ["H", 0.0, 0.3333, 0.2628], ["Ca", 0.9502, 0.7822, 0.8656], ["Hf", 0.0138, 0.1373, 0.7203], ["O", 0.2158, 0.9336, 0.8628], ["O", 0.1325, 0.8062, 0.6468], ["O", 0.4419, 0.7651, 0.7732], ["Ca", 0.9882, 0.78, 0.7457], ["O", 0.2852, 0.7961, 0.9096], ["O", 0.817, 0.6569, 0.9648], ["O", 0.8969, 0.5439, 0.8606], ["Ca", 0.3266, 0.3046, 0.6768], ["O", 0.0571, 0.4973, 0.9099], ["O", 0.0099, 0.0842, 0.8255], ["O", 0.9291, 0.0989, 0.76], ["Hf", 0.6198, 0.155, 0.933], ["Hf", 0.1833, 0.5154, 0.6793], ["O", 0.8263, 0.6739, 0.6494], ["O", 0.6328, 0.0874, 0.7649], ["O", 0.4041, 0.0415, 0.79], ["O", 0.3383, 0.8038, 0.8294], ["O", 0.5762, 0.3624, 0.8469], ["O", 0.6666, 0.8325, 0.964], ["O", 0.5157, 0.4932, 0.6501], ["O", 0.6924, 0.3501, 0.6498], ["Ca", 0.6379, 0.9973, 0.6779], ["O", 0.13, 0.2219, 0.8872], ["O", 0.1662, 0.3476, 0.9613], ["O", 0.0055, 0.509, 0.9648], ["O", 0.0087, 0.4838, 0.6499], ["Hf", 0.0883, 0.2808, 0.8479], ["Ca", 0.7264, 0.9624, 0.8635], ["Hf", 0.8648, 0.882, 0.8053], ["Hf", 0.3569, 0.3968, 0.9368], ["O", 0.4976, 0.9895, 0.9624], ["Ca", 0.2138, 0.9695, 0.9296], ["O", 0.8211, 0.9907, 0.7025], ["Hf", 0.5495, 0.1827, 0.7365], ["O", 0.0678, 0.9679, 0.7784], ["O", 0.6898, 0.8438, 0.6491], ["Ca", 0.7533, 0.5615, 0.8114], ["O", 0.3269, 0.1912, 0.96], ["Ca", 0.187, 0.8862, 0.8085], ["O", 0.1048, 0.3373, 0.7991], ["Ca", 0.6865, 0.8891, 0.7464], ["O", 0.709, 0.6791, 0.7018], ["O", 0.7469, 0.3393, 0.8104], ["Ca", 0.4876, 0.5915, 0.873], ["O", 0.178, 0.3495, 0.6492], ["Ca", 0.9807, 0.2658, 0.9245], ["O", 0.7619, 0.7409, 0.7723], ["Ca", 0.2851, 0.9589, 0.6752], ["Hf", 0.7563, 0.3387, 0.8583], ["O", 0.8454, 0.4938, 0.7002], ["O", 0.0145, 0.3181, 0.7012], ["O", 0.1989, 0.6802, 0.7049], ["O", 0.9553, 0.7574, 0.8162], ["Ca", 0.3476, 0.209, 0.871], ["Hf", 0.5134, 0.9359, 0.8015], ["Hf", 0.1919, 0.6363, 0.9398], ["Hf", 0.5271, 0.8038, 0.9273], ["O", 0.477, 0.9874, 0.6481], ["O", 0.686, 0.1914, 0.7061], ["Ca", 0.8495, 0.5129, 0.9299], ["Hf", 0.5148, 0.2373, 0.808], ["O", 0.6655, 0.3269, 0.9621], ["O", 0.3277, 0.1501, 0.6477], ["O", 0.8213, 0.1726, 0.6486], ["O", 0.891, 0.2489, 0.8532], ["O", 0.991, 0.9913, 0.9618], ["O", 0.6656, 0.0135, 0.9125], ["Hf", 0.8354, 0.8161, 0.94], ["O", 0.5077, 0.8271, 0.7138], ["O", 0.5081, 0.5092, 0.9648], ["O", 0.5529, 0.3347, 0.7682], ["O", 0.6754, 0.7579, 0.9095], ["O", 0.7489, 0.772, 0.8432], ["O", 0.4459, 0.0948, 0.9038], ["Hf", 0.402, 0.9355, 0.872], ["O", 0.4497, 0.3937, 0.9005], ["Hf", 0.6877, 0.5017, 0.6799], ["O", 0.8154, 0.1752, 0.9615], ["Ca", 0.2378, 0.5926, 0.7993], ["O", 0.5568, 0.0866, 0.8422], ["O", 0.3584, 0.5812, 0.9186], ["Hf", 0.1499, 0.1793, 0.7852], ["O", 0.3297, 0.6538, 0.649], ["O", 0.24, 0.4924, 0.848], ["O", 0.3323, 0.4947, 0.7028], ["O", 0.1672, 0.7316, 0.7677], ["Ca", 0.1471, 0.6169, 0.8693], ["Ca", 0.4556, 0.4516, 0.7403], ["O", 0.3724, 0.0019, 0.7249], ["Hf", 0.3308, 0.8004, 0.7362], ["O", 0.3638, 0.6913, 0.9664], ["Ca", 0.8478, 0.2093, 0.7929], ["O", 0.2174, 0.2453, 0.7427], ["O", 0.7518, 0.3062, 0.9032], ["O", 0.318, 0.2329, 0.8144], ["O", 0.9986, 0.0023, 0.647], ["O", 0.4938, 0.8082, 0.8781], ["O", 0.97, 0.7925, 0.9143], ["Ca", 0.5139, 0.6784, 0.6787], ["O", 0.5254, 0.3424, 0.7073], ["Hf", 0.848, 0.3291, 0.6787], ["Hf", 0.8728, 0.8612, 0.6764], ["O", 0.7118, 0.9633, 0.8093], ["O", 0.0404, 0.9579, 0.7076], ["O", 0.1652, 0.802, 0.9633]]}, "definitions": "The barrier for holes is the channel's valence edge less the insulator's, and that for electrons is the insulator's conduction edge less the channel's. By our own rule, the glass's valence edge passes over one filled level for every 20 anions, which in oxides usually puts it 0.2 to 0.7 eV under the highest, and with nitrogen can put it further. Its conduction edge passes over up to as many empty levels that are spread over fewer than ten atoms.", "run_times": ["r²SCAN and HSE06 on the channel's crystal (8 atoms): 8 s on 16 vCPUs (Intel Xeon).", "melt, quench and vibrations of the glass with PET-MAD, 6 runs (105 atoms): 2,150 to 2,675 s each on 4 vCPUs (AMD EPYC).", "r²SCAN relaxation of the glass in the DFT code, 6 runs (105 atoms): 153 to 1,442 s each on 16 vCPUs (AMD EPYC, Intel Xeon).", "levels of the glass in the DFT code, once with HSE06 and twice with dielectric-dependent PBE0, 6 runs (105 atoms): 426 to 1,017 s each on 16 vCPUs (AMD EPYC, Intel Xeon).", "melt and quench of the insulator on the channel with PET-MAD, 10 runs (275 atoms): 620 to 1,022 s each on 16 vCPUs (AMD EPYC, Intel Xeon).", "r²SCAN relaxation of the stack in the DFT code, 10 runs (371 atoms): 249 to 514 s each on 16 vCPUs (AMD EPYC, Intel Xeon)."]}